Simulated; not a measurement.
{"series": "Capture at the levels of Al_Ti in anatase TiO₂", "what_changes": "the charge", "about": "These values are gathered from the members' own records, and the series may have further members that aren't given here. A pair of members is compared in the methods that have both. The methods disagree on it if two put it in opposite orders, each by more than any stated margin, and it's otherwise too close to tell if one is within that margin. Signs are counted likewise. A percentage is null where the mean size is within the margin. Agreement between methods doesn't show that they're right.", "quantities": [{"quantity": "the level above the valence band, in eV", "methods_and_checks": ["DFT, in supercells of 120 to 224 sites, with the screened hybrid HSE06, r²SCAN with 1/ε∞ of exact exchange (DD-r²SCAN), the middle-range hybrid HISS and plain r²SCAN. Each has its own band edges and its own curves, along the line between the two charges' minima. A small v is a vacancy. HSE06's levels passed their lab check, missing 55 measured ones, mostly in Si, Ge and GaN, by 0.13 eV on average (10% of the gap), while HISS's and r²SCAN's failed it. HSE06's differences within a host missed by 0.14 eV, nearly their own mean size, its only three in oxides were about 0.4 eV too shallow, and no gate oxide or silicon nitride was checked."], "members": [{"member": "(+1/0)", "note": "Its own record has further notes. It's outside the gap in r²SCAN. The search for starts, in HSE06 or r²SCAN, met a state well under its own lowest Al_Ti(+1), at this charge or another, in which the host had rearranged further or another defect had formed. That state wasn't taken as a start. The search for starts, in HSE06 or r²SCAN, met a state well under its own lowest Al_Ti(0), at this charge or another, in which the host had rearranged further or another defect had formed. That state wasn't taken as a start.", "HSE06": 0.65, "DD-r²SCAN": 0.84, "HISS": 1.21, "r²SCAN": -0.02}, {"member": "(0/-1)", "note": "Its own record has further notes. The search for starts, in HSE06 or r²SCAN, met a state well under its own lowest Al_Ti(0), at this charge or another, in which the host had rearranged further or another defect had formed. That state wasn't taken as a start.", "HSE06": 0.77, "DD-r²SCAN": 0.98, "HISS": 1.35, "r²SCAN": 0.11}], "agreement": {"margin": 0.03, "all methods": {"on_each_member's_sign": {"disagree": 0}, "on_each_pair's_order": {"disagree": 0}}, "DD-r²SCAN against HSE06": {"on_each_member's_sign": {"agree": 2, "disagree": 0}, "on_each_pair's_order": {"disagree": 0}, "mean_difference": 0.2, "mean_absolute_difference_as_percent_of_the_mean_size": 28.2, "mean_absolute_difference_in_changes_between_members_as_percent_of_their_mean_size": 16.7}, "HISS against HSE06": {"on_each_member's_sign": {"agree": 2, "disagree": 0}, "on_each_pair's_order": {"disagree": 0}, "mean_difference": 0.57, "mean_absolute_difference_as_percent_of_the_mean_size": 80.3, "mean_absolute_difference_in_changes_between_members_as_percent_of_their_mean_size": 16.7}, "r²SCAN against HSE06": {"on_each_member's_sign": {"disagree": 0}, "on_each_pair's_order": {"disagree": 0}, "mean_difference": -0.665, "mean_absolute_difference_as_percent_of_the_mean_size": 93.7, "mean_absolute_difference_in_changes_between_members_as_percent_of_their_mean_size": 8.3}}}, {"quantity": "the mean of the two charges' relaxation energies, in eV", "methods_and_checks": ["DFT, in supercells of 120 to 224 sites, with the screened hybrid HSE06, r²SCAN with 1/ε∞ of exact exchange (DD-r²SCAN), the middle-range hybrid HISS and plain r²SCAN. Each has its own band edges and its own curves, along the line between the two charges' minima. A small v is a vacancy. These missed their lab check: 20 in HSE06, mostly in GaN, were too large by 0.17 eV on average (53% of their mean), as an offset and not a factor, though changes within a host were good to 28%."], "members": [{"member": "(+1/0)", "note": "Its own record has further notes. HSE06's, DD-r²SCAN's and r²SCAN's rest on an extended curve.", "HSE06": 1.21, "DD-r²SCAN": 1.25, "HISS": 1.53, "r²SCAN": 0.77}, {"member": "(0/-1)", "note": "Its own record has further notes. HSE06's, DD-r²SCAN's and r²SCAN's rest on an extended curve.", "HSE06": 1.36, "DD-r²SCAN": 1.39, "HISS": 1.66, "r²SCAN": 0.93}], "agreement": {"margin": 0.03, "all methods": {"on_each_member's_sign": {"agree": 2, "disagree": 0}, "on_each_pair's_order": {"disagree": 0}}, "DD-r²SCAN against HSE06": {"on_each_member's_sign": {"agree": 2, "disagree": 0}, "on_each_pair's_order": {"disagree": 0}, "mean_difference": 0.035, "mean_absolute_difference_as_percent_of_the_mean_size": 2.7, "mean_absolute_difference_in_changes_between_members_as_percent_of_their_mean_size": 6.7}, "HISS against HSE06": {"on_each_member's_sign": {"agree": 2, "disagree": 0}, "on_each_pair's_order": {"disagree": 0}, "mean_difference": 0.31, "mean_absolute_difference_as_percent_of_the_mean_size": 24.1, "mean_absolute_difference_in_changes_between_members_as_percent_of_their_mean_size": 13.3}, "r²SCAN against HSE06": {"on_each_member's_sign": {"agree": 2, "disagree": 0}, "on_each_pair's_order": {"disagree": 0}, "mean_difference": -0.435, "mean_absolute_difference_as_percent_of_the_mean_size": 33.9, "mean_absolute_difference_in_changes_between_members_as_percent_of_their_mean_size": 6.7}}}, {"quantity": "the classical barrier to capturing an electron, in eV, where the level is in the gap and the curves give one under 2.5", "methods_and_checks": ["DFT, in supercells of 120 to 224 sites, with the screened hybrid HSE06, r²SCAN with 1/ε∞ of exact exchange (DD-r²SCAN), the middle-range hybrid HISS and plain r²SCAN. Each has its own band edges and its own curves, along the line between the two charges' minima. A small v is a vacancy. These missed their lab check: half of 16 in HSE06 were 0.12 to 2.3 eV where the measured activation energy is under 0.09, so a high one doesn't show that the real capture is slow."], "members": [{"member": "(+1/0)", "note": "Its own record has further notes. HSE06's, DD-r²SCAN's and HISS's rest on an extended curve."}, {"member": "(0/-1)", "note": "Its own record has further notes."}]}, {"quantity": "the classical barrier to capturing a hole, in eV, where the level is in the gap and the curves give one under 2.5", "methods_and_checks": ["DFT, in supercells of 120 to 224 sites, with the screened hybrid HSE06, r²SCAN with 1/ε∞ of exact exchange (DD-r²SCAN), the middle-range hybrid HISS and plain r²SCAN. Each has its own band edges and its own curves, along the line between the two charges' minima. A small v is a vacancy. These missed their lab check: half of 16 in HSE06 were 0.12 to 2.3 eV where the measured activation energy is under 0.09, so a high one doesn't show that the real capture is slow."], "members": [{"member": "(+1/0)", "note": "Its own record has further notes. HSE06's, DD-r²SCAN's and HISS's rest on an extended curve.", "HSE06": 0.05, "DD-r²SCAN": 0.02, "HISS": 0.02}, {"member": "(0/-1)", "note": "Its own record has further notes. HSE06's, DD-r²SCAN's, HISS's and r²SCAN's rest on an extended curve.", "HSE06": 0.04, "DD-r²SCAN": 0.01, "HISS": 0.01}]}]}